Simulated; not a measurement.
{"formula": "Pb2ZrTiO6", "space_group": "R3m", "property": "a dopant's or impurity's charge states, levels and formation energy", "of": {"defect": "Er on Zr's site"}, "series": ["Guests on Zr's site in Pb2ZrTiO6 (R3m)", "Er on Zr's site in different crystals"], "results": {"r²SCAN": {"method": {"name": "r²SCAN supercell at one k-point, searched from several starting structures in PBEsol, corrected for its size, and set against HSE06's band edges, with the 4f electrons of Er held in the core, as many as Er³⁺ has", "program": "VASP 6.6.1 for the supercells and the alignment of the band edges, and our DFT code for the host's permittivities, gap in HSE06 and competing phases, with our own scripts for the search, the relaxations and the size correction", "known_error": "As it's run here, 23 levels of single acceptors were 0.20 eV from measured ones on average, or 48% of their mean depth, and mostly too deep. It gave no value for 1 more, which may be the harder ones. The tests of the method as it's run here weren't blind: the calculation, and our rules for which values count, were refined after results on those cases had been seen, though nothing was fitted to them. With earlier builds and no larger supercell, a blind test missed our pass mark on 15 acceptors, whose depths were 0.20 eV from measured ones on average (75% of the mean depth), and mostly too large. Any level at which the 4f shell of Er gains or loses an electron is missing, and so is any charge that needs one. Formation energies were checked only for 8 interstitial 3d metals in Si, and were 0.43 eV (16%) from measured ones on average, and mostly too low.", "formation_energies": "They are VASP's, and aren't shifted to our DFT code's, since no repeat in that code gave one. Only one of the host's elements is set by our DFT code's formation energy of the host. VASP's PAW files here are lighter, and on 247 binary compounds such files' formation energies differed from our DFT code's by 2% on average, but by up to 0.6 eV an ion in oxides."}, "values": {"stable_charges": null, "transition_levels": null, "formation_energy_with_fermi_level_at_valence_band_top_eV": null, "formation_energy_with_fermi_level_in_mid_gap_eV": null}}, "HSE06": {"method": {"name": "HSE06 supercell at one k-point, with the atoms relaxed from where r²SCAN left them after a search in PBEsol, and also from where the other hybrid did, and corrected for its size, with the 4f electrons of Er held in the core, as many as Er³⁺ has", "program": "Our DFT code, after the semilocal runs in VASP 6.6.1, with our own scripts for the search, the relaxations and the size correction", "known_error": "As it's run here, 22 levels of single acceptors were 0.12 eV from measured ones on average, or 29% of their mean depth. It gave no value for 2 more, which may be the harder ones. The tests of the method as it's run here weren't blind: the calculation, and our rules for which values count, were refined after results on those cases had been seen, though nothing was fitted to them. Any level at which the 4f shell of Er gains or loses an electron is missing, and so is any charge that needs one."}, "values": {"stable_charges": null, "transition_levels": null}}, "DD-RSH-CAM": {"method": {"name": "DD-RSH-CAM supercell at one k-point, with the atoms relaxed from where r²SCAN left them after a search in PBEsol, and corrected for its size, with the 4f electrons of Er held in the core, as many as Er³⁺ has", "program": "Our DFT code, after the semilocal runs in VASP 6.6.1, with our own scripts for the search, the relaxations and the size correction", "known_error": "As it's run here, 20 levels of single acceptors were 0.53 eV from measured ones on average, or 122% of their mean depth, and mostly too deep. We count that as a miss. It gave no value for 4 more, which may be the harder ones. The tests of the method as it's run here weren't blind: the calculation, and our rules for which values count, were refined after results on those cases had been seen, though nothing was fitted to them. Any level at which the 4f shell of Er gains or loses an electron is missing, and so is any charge that needs one."}, "values": {"stable_charges": null, "transition_levels": null}}}, "agreement": "No functional gave this defect settled charges or levels, so there are none to compare.", "explaining_quantities": {"about": "These are for the first supercell, and the charges that came out stable, except those whose energy is only an estimate. Each functional relaxes from the last one's structure, and stops once it's predicted to gain under 8 meV more (16 in r²SCAN, after its first step), so distances may be a few hundredths of an Å off its own minimum, or still the last one's. One k-point can split bonds that should be equal, by as much as 6% for a soft centre in a narrow gap, and so a splitting of that size doesn't show a real distortion. A guest's move off its site may be false too. Orbitals are Kohn–Sham ones at the supercell's one k-point, which misses the band edges, and count from that functional's own valence-band top with no correction for the cell's charge, so they aren't transition levels. The nearest atoms needn't all be bonded.", "host_band_edges_on_r²SCAN's_structure_with_the_mean_potentials_aligned": {"r²SCAN": {"valence_band_top_eV": 0.0, "conduction_band_bottom_eV": 2.99}, "HSE06": {"valence_band_top_eV": -0.43, "conduction_band_bottom_eV": 3.45}}, "r²SCAN": {"moments_and_shares": "within VASP's atomic spheres", "nearest_atoms_of_the_replaced_atom_Å": {"O": [2.02, 2.02, 2.02, 2.19, 2.19, 2.2]}, "by_charge": {"+1": {"is_settled": false, "nearest_atoms_Å": {"O": [2.1, 2.1, 2.21, 2.22, 2.22, 2.32]}, "guest_off_its_site_Å": 0.3, "largest_move_of_a_host_atom_Å": 1.52, "the_cell's_moment_μB": 0, "highest_filled_orbital": {"eV": -0.05, "percent_on_the_guest": 0}, "lowest_empty_orbital": {"eV": 3.07, "percent_on_the_guest": 1}}, "-1": {"is_settled": false, "nearest_atoms_Å": {"O": [2.11, 2.16, 2.16, 2.2, 2.24, 2.32]}, "guest_off_its_site_Å": 0.15, "largest_move_of_a_host_atom_Å": 0.32, "the_cell's_moment_μB": 0, "highest_filled_orbital": {"eV": -0.26, "percent_on_the_guest": 1}, "lowest_empty_orbital": {"eV": 3.12, "percent_on_the_guest": 1}}}}, "HSE06": {"moments_and_shares": "Hirshfeld's and Voronoi's, in our DFT code", "nearest_atoms_of_the_replaced_atom_Å": {"O": [2.0, 2.01, 2.01, 2.21, 2.21, 2.22]}, "by_charge": {"+3": {"is_settled": false, "nearest_atoms_Å": {"O": [2.14, 2.15, 2.21, 2.21, 2.27, 2.28]}, "guest_off_its_site_Å": 0.24, "largest_move_of_a_host_atom_Å": 1.83, "the_cell's_moment_μB": 0, "highest_filled_orbital": {"eV": -0.21, "percent_on_the_guest": 0}, "lowest_empty_orbital": {"eV": 2.18, "percent_on_the_guest": 1}}, "-1": {"is_settled": false, "nearest_atoms_Å": {"O": [2.13, 2.17, 2.17, 2.23, 2.28, 2.35]}, "guest_off_its_site_Å": 0.14, "largest_move_of_a_host_atom_Å": 0.32, "the_cell's_moment_μB": 0, "highest_filled_orbital": {"eV": -0.29, "percent_on_the_guest": 0}, "lowest_empty_orbital": {"eV": 4.1, "percent_on_the_guest": 0}}}}, "DD-RSH-CAM": {"moments_and_shares": "Hirshfeld's and Voronoi's, in our DFT code", "nearest_atoms_of_the_replaced_atom_Å": {"O": [2.0, 2.0, 2.01, 2.22, 2.22, 2.23]}, "by_charge": {"+3": {"is_settled": false, "nearest_atoms_Å": {"O": [2.15, 2.16, 2.23, 2.23, 2.29, 2.3]}, "guest_off_its_site_Å": 0.27, "largest_move_of_a_host_atom_Å": 1.85, "the_cell's_moment_μB": 0, "highest_filled_orbital": {"eV": -0.22, "percent_on_the_guest": 0}, "lowest_empty_orbital": {"eV": 2.81, "percent_on_the_guest": 1}}, "-1": {"is_settled": false, "nearest_atoms_Å": {"O": [2.13, 2.18, 2.18, 2.24, 2.29, 2.38]}, "guest_off_its_site_Å": 0.15, "largest_move_of_a_host_atom_Å": 0.33, "the_cell's_moment_μB": 0, "highest_filled_orbital": {"eV": -0.28, "percent_on_the_guest": 0}, "lowest_empty_orbital": {"eV": 4.78, "percent_on_the_guest": 1}}}}}, "structure": {"host": {"relaxed_in": "r²SCAN", "relaxed_by": "our DFT code", "cell": {"a": 5.734, "c": 14.243}, "sites": [["Pb", "3a", 0, 0, 0], ["Pb", "3a", 0, 0, 0.4975], ["Zr", "3a", 0, 0, 0.7297], ["Ti", "3a", 0, 0, 0.2297], ["O", "9b", 0.1667, 0.8333, 0.2936], ["O", "9b", 0.1768, 0.8232, 0.7988]], "starting_structure": "a calculated one from the Materials Project"}, "defect_in_r²SCAN": {"supercell_vectors_Å": [[5.734, -6.621, -4.748], [-2.867, 8.276, -4.748], [5.734, 6.621, 4.748]], "the_16_nearest_atoms_from_the_guest_by_charge_Å": {"+1, not settled": [["O", -1.24, -0.94, 1.4], ["O", -1.15, 1.04, -1.41], ["O", 0.48, -1.68, -1.35], ["O", 0.42, 1.81, 1.22], ["O", 2.22, 0.07, -0.05], ["O", 1.77, 0.91, -1.21], ["Pb", 0.43, 3.26, -0.87], ["Pb", 0.49, 0.0, -3.41], ["Pb", -2.91, -1.71, -0.9], ["Pb", -2.91, 1.54, 1.43], ["Pb", 0.35, -3.48, 1.37], ["Pb", 0.37, -0.1, 3.74], ["Pb", 3.02, -1.89, -1.21], ["Pb", 3.03, 1.81, 1.46], ["Ti", -2.62, 1.66, -2.32], ["Ti", -2.56, -1.66, 2.49]], "-1, not settled": [["O", -1.5, -0.96, 1.14], ["O", 0.31, 1.85, 1.06], ["O", 1.72, -0.8, 1.04], ["O", -1.29, 0.92, -1.53], ["O", 0.28, -1.69, -1.45], ["O", 1.64, 0.81, -1.43], ["Pb", 0.28, 0.09, -3.3], ["Pb", 2.77, -1.63, -0.95], ["Pb", 2.73, 1.53, 1.39], ["Pb", 0.26, 3.35, -0.9], ["Pb", -2.93, -1.69, -0.9], ["Pb", 0.27, -3.39, 1.41], ["Pb", -2.99, 1.67, 1.4], ["Pb", 0.21, -0.03, 3.85], ["Ti", -2.7, -1.66, 2.39], ["Ti", -2.73, 1.67, -2.39]]}}}, "notes": {"on all the methods": ["Charges from +3 to −1 were calculated, in a supercell of 60 atoms whose images lie 10.0 Å apart. There, at one mean-value k-point, away from Γ, VASP relaxed 27 defect structures with PBEsol, and then, with r²SCAN, the best at each charge that the defect held. A relaxation stops, often at its first step in the second functional, once it is predicted to gain under 4 meV more in the first or 8 meV in the second (16 after its first step), and that gain is counted. One that runs out of steps may have up to 50 meV left. The size correction (after Kumagai and Oba) uses a static permittivity of 30 to 177 by axis.", "At a charge of +3 and +1 at least one starting structure didn't settle, or moved atoms too far out for this cell, and is left out. The 4f electrons of Er are held in the core, so any band edge, level or trapping that they would bring is left out.", "Only the nearest neighbours are listed, so longer bonds may be left out.", "Every value leaves out spin–orbit coupling, which in r²SCAN narrows the host's gap by 0.03 eV (1%).", "The host was relaxed with its symmetry kept. On a coarser k-mesh that both codes took, VASP's gap with the supercell's PAW files differs from our DFT code's in HSE06 by −0.056 eV (−1.4%), and in DD-RSH-CAM by +0.013 eV (+0.3%). The conduction-band bottom is set by our DFT code's gap, so depths below it from VASP's cells would change by as much against VASP's own.", "DD-RSH-CAM's share of exact exchange comes from the electronic permittivity in r²SCAN, and wasn't made self-consistent. Fitted to the screening in the random-phase approximation on r²SCAN's bands, its inverse range is 1.40 Å⁻¹.", "The search can miss a lower structure. In the quickest 59 settled defects of a random sample, twelve further random starting structures at each charge that they held lowered the least energy at some Fermi level by over 0.1 eV in 8, in r²SCAN's first supercell, and by up to 1.3 eV (26% of that gap). This record's search had no such random structures.", "To scale any error here, 0.1 eV is 2.6% of this crystal's gap in HSE06. The tests and other runs of ours that the methods' notes cite mostly used earlier builds of the programs."], "on r²SCAN": ["The band edges are HSE06's, by our DFT code, 3.9 eV apart, with the top placed by VASP. Aligned by the mean electrostatic potential, HSE06's valence-band top lies 0.43 eV below r²SCAN's, and its conduction-band bottom 0.46 eV above r²SCAN's, whose gap is 2.99 eV with the supercell's settings. Unless it is said below, a deep level stays put while those edges move, so its depth changes by that edge's shift.", "The defect's levels aren't settled, since at a charge of +3 and +1 a rearrangement reached the far half of the cell. Started from the same rearrangement, the perfect supercell gains nothing that matters in PBEsol, so the rearrangement is the defect's own, and reaches too far for this cell.", "The study goes on without counting those runs of the defect, so none of the numbers below is settled. As the Fermi level rises through the gap, the defect's charge goes from +1 to −1. (+1/−1) lies 0.24 eV above the valence-band top and 3.64 eV below the conduction-band bottom. It takes more than one electron at once, but there the charge 0 lies 0.06 eV higher with its hole self-trapped (and its self-interaction taken out), so near that a negative U isn't shown. A missing state could only deepen the acceptor level.", "At a charge of −1, it has 6 O at 2.11 to 2.32 Å, where Zr had 6 O at 2.01 to 2.21 Å. At a charge of +1, it has 6 O at 2.10 to 2.32 Å, where Zr had 6 O at 2.01 to 2.21 Å, and lies 0.3 Å off the site, and one O atom has moved 1.5 Å off its site, and two O have formed a bond of 1.50 Å.", "Formation energy, not settled: −0.31 eV with the Fermi level in mid-gap (1.15 eV at the valence-band top and −2.25 eV at the conduction-band bottom), under the conditions of growth that favour the defect most, with chemical potentials, counted from the elements at 0 K, of −8.09 eV for Er and −9.04 eV for Zr, in equilibrium with O₂ gas at 1000 K and 1 bar, solid ZrO₂ from the Materials Project and solid Er₄Zr₃O₁₂ from the Materials Project. Where the energy is below zero, the defect would form until it had moved the Fermi level. These energies put the crystal 31 meV per atom above its competing phases of other formulas, so it is taken as level with them, which narrows the chemical potentials' range or fixes them.", "At a charge of 0 the defect can capture an electron from the conduction-band bottom, which frees 3.70 eV. Its luminescence isn't settled, since its levels aren't, so these numbers are only for information. The atoms then move, by 4.6 amu^½ Å in mass-weighted distance, and give 1.05 eV to phonons, so the emission peaks at 2.65 eV. Of that relaxation, 0.28 eV is the correction for the cell's size, mostly for the ions' polarisation beyond it. The motion and its forces are only those within the cell. By the forces that set off that motion, the phonons' mean energy is 58 meV, and so the Huang–Rhys factor is 18. That makes the band 0.58 eV wide at half its height in the cold, and 0.65 eV at 300 K. The two states' parabolas cross 1.7 eV up, which is the classical barrier to capture without light. Any error in HSE06's gap passes into these energies. This capture is at the level (0/−1), 0.18 eV above the valence-band top and 3.70 eV below the conduction-band bottom. That isn't among the levels above, since the state at a charge of 0 misses being stable by 0.06 eV where it comes nearest. In that state the hole traps itself. It is shared by two O, which close from 2.64 to 2.30 Å and hold 41% and 35% of its orbital.", "These further numbers aren't settled. States at a charge of +3 and +1 aren't counted, since a rearrangement reached the far half of the cell. If they are counted, then by r²SCAN's own states, at +3, +2, +1 and −1, without the trapped one, (+3/−1) lies 0.76 eV above the valence-band top, and the uncounted state at a charge of +1 misses being stable by 0.32 eV.", "The chemical potentials rest on energies at 0 K in r²SCAN, by our DFT code, of the elements, the host and any competing phases, each relaxed within its symmetry and searched for lower magnetic states in small cells. Those phases were picked from lists of known and predicted crystals by earlier calculations and learned potentials' estimates, so one may have been missed. Unmeasured cells that seem to be only the host with a little of the guest weren't counted.", "The potentials depend on a compound of which our lists have no measured structure. If it isn't really so stable, the defect would usually cost less.", "In our DFT code's runs too the 4f electrons of Er were held in the core, which can put a potential that is counted from the metal some tenths of an eV off.", "This Er has no valence electron left to give once the defect's charge is −1, so at +1 the further holes are on the host's atoms."], "on HSE06": ["The defect's levels aren't settled, since at a charge of +3 and +1 a rearrangement reached the far half of the cell. Started from the same rearrangement, the perfect supercell gains nothing that matters in PBEsol, so the rearrangement is the defect's own, and reaches too far for this cell. The study goes on without counting those runs of the defect, so none of the numbers below is settled.", "Our DFT code then relaxed the perfect cell and eight of the defect's structures in HSE06, on the same lattice. The perfect cell's atoms moved by up to 0.04 Å, which gained 0.07 eV, and the defect's structures were given the same moves beforehand. The valence-band top and the gap of 3.92 eV are HSE06's by our DFT code for the crystal's own cell, whose atoms were relaxed likewise, but on a k-mesh and with its symmetry kept. That widened the gap by 0.04 eV.", "At each structure's end our DFT code searched for a lower electronic state, with the net spin free. The atoms were held in that search, so it can miss a state that is lower only once they have moved. For the states that count it found none more than 0.03 eV lower.", "At a charge of 0 the defect was also relaxed from the structure and spin that it has in DD-RSH-CAM, which gave no clearly lower state that it holds tightly.", "As the Fermi level rises through the gap, the defect's charge goes from +3 to −1. (+3/−1) lies 0.48 eV above the valence-band top and 3.44 eV below the conduction-band bottom. It takes more than one electron at once (negative U), and there the charge +2 lies 0.39 eV higher, +1 lies 0.33 eV higher and 0 lies 0.48 eV higher by a hydrogen-like estimate.", "Counting from the valence-band top, the study from r²SCAN's energies, in HSE06's gap of 3.88 eV on r²SCAN's structure, has (+1/−1) at 0.24 eV.", "At a charge of −1, it has 6 O at 2.13 to 2.35 Å, where Zr had 6 O at 2.00 to 2.23 Å. At a charge of +3, it has 6 O at 2.14 to 2.28 Å, where Zr had 6 O at 2.00 to 2.23 Å, and one O atom has moved 1.8 Å off its site, and two O have formed a bond of 1.42 Å.", "The defect's own relaxation in HSE06 gained 0.14 eV at +3, 0.24 eV at +2, 0.13 eV at +1, 0.08 eV at 0 and 0.08 eV at −1.", "These further numbers aren't settled. States at a charge of +3 and +1 aren't counted, since a rearrangement reached the far half of the cell before the hybrid's own relaxation. If they are counted, then by HSE06's own states, at +3, +2, +1, 0 and −1, (+3/−1) lies 0.71 eV above the valence-band top, and the uncounted state at a charge of +1 misses being stable by 0.45 eV.", "This Er has no valence electron left to give once the defect's charge is −1, so at +3 the further holes are on the host's atoms."], "on DD-RSH-CAM": ["The defect's levels aren't settled, since at a charge of +3 and +1 a rearrangement reached the far half of the cell. Started from the same rearrangement, the perfect supercell gains nothing that matters in PBEsol, so the rearrangement is the defect's own, and reaches too far for this cell. The study goes on without counting those runs of the defect, so none of the numbers below is settled.", "Our DFT code then relaxed the perfect cell and seven of the defect's structures in DD-RSH-CAM, on the same lattice. The perfect cell's atoms moved by up to 0.06 Å, which gained 0.17 eV, and the defect's structures were given the same moves beforehand. The valence-band top and the gap of 4.42 eV are DD-RSH-CAM's by our DFT code for the crystal's own cell, whose atoms were relaxed likewise, but on a k-mesh and with its symmetry kept. That widened the gap by 0.05 eV. DD-RSH-CAM's share of exact exchange falls from 100% at short range to 16% at long range, which is the inverse of the crystal's electronic permittivity, and is half way between at 0.3 Å. Where a band edge is made of d levels whose shell isn't full, DD-RSH-CAM's gap can be far too wide: by 1 to 3 eV in the monoxides from MnO to NiO (Liu et al., 2020, J. Phys.: Condens. Matter 32, 015502). In our tests it is 0.7 eV too wide in TiO₂, whose shell is empty, and in LiCoO₂, whose cobalt has no moment, it is 6.5 eV where HSE06 gives 4.2.", "At each structure's end our DFT code searched for a lower electronic state, with the net spin free. The atoms were held in that search, so it can miss a state that is lower only once they have moved. For the states that count it found none more than 0.03 eV lower.", "As the Fermi level rises through the gap, the defect's charge goes from +3 to −1. (+3/−1) lies 0.75 eV above the valence-band top and 3.67 eV below the conduction-band bottom. It takes more than one electron at once (negative U), and there the charge +2 lies 0.23 eV higher, +1 lies 0.33 eV higher and 0 lies 0.36 eV higher.", "Counting from the valence-band top, the study from r²SCAN's energies, in HSE06's gap of 3.9 eV, has (+1/−1) at 0.24 eV. That puts (+1/−1) 3.64 eV below HSE06's conduction-band bottom.", "At a charge of −1, it has 6 O at 2.13 to 2.38 Å, where Zr had 6 O at 1.99 to 2.24 Å. At a charge of +3, it has 6 O at 2.15 to 2.30 Å, where Zr had 6 O at 1.99 to 2.24 Å, and lies 0.3 Å off the site, and one O atom has moved 1.9 Å off its site, and two O have formed a bond of 1.41 Å.", "The defect's own relaxation in DD-RSH-CAM gained 0.29 eV at +3, 0.48 eV at +2, 0.26 eV at +1, 0.26 eV at 0 and 0.14 eV at −1.", "At a charge of 0 the defect can capture an electron from the conduction-band bottom, which frees 4.03 eV. Its luminescence isn't settled, since its levels aren't, so these numbers are only for information. The atoms then move, by 6.8 amu^½ Å in mass-weighted distance, and give 1.17 eV to phonons, so the emission peaks at 2.86 eV. Of that relaxation, 0.31 eV is the correction for the cell's size, mostly for the ions' polarisation beyond it. The motion and its forces are only those within the cell. By the forces that set off that motion, the phonons' mean energy is 49 meV, and so the Huang–Rhys factor is 24. That makes the band 0.56 eV wide at half its height in the cold, and 0.65 eV at 300 K. The two states' parabolas cross 1.8 eV up, which is the classical barrier to capture without light. Any error in DD-RSH-CAM's gap passes into these energies. This capture is at the level (0/−1), 0.39 eV above the valence-band top and 4.03 eV below the conduction-band bottom. That isn't among the levels above, since the state at a charge of 0 misses being stable by 0.36 eV where it comes nearest. In that state, with one unpaired electron and 77% of the atoms' spin on one O, it has 6 O at 2.14 to 2.34 Å, where Zr had 6 O at 1.99 to 2.24 Å.", "These further numbers aren't settled. States at a charge of +3 and +1 aren't counted, since a rearrangement reached the far half of the cell before the hybrid's own relaxation. If they are counted, then by DD-RSH-CAM's own states, at +3, +2, +1, 0 and −1, (+3/−1) lies 0.88 eV above the valence-band top, and the uncounted state at a charge of +1 misses being stable by 0.51 eV.", "This Er has no valence electron left to give once the defect's charge is −1, so at +3 the further holes are on the host's atoms."]}, "run_times": ["HSE06 single point, with a search for lower states, in our DFT code (60 atoms): 232 s on 8 vCPUs (AMD EPYC).", "HSE06 relaxation, with a search for lower states, in our DFT code, 9 runs (60 atoms): 218 to 2,148 s each on 8 vCPUs (AMD EPYC, Intel Xeon).", "HSE06 band edges of the host in our DFT code (10 atoms): 26 s on 16 vCPUs (AMD EPYC).", "HSE06 relaxation of the host's own cell in our DFT code (10 atoms): 149 s on 8 vCPUs (Intel Xeon).", "HSE06 band edges of the host in our DFT code (10 atoms): 80 s on 8 vCPUs (Intel Xeon).", "DD-RSH-CAM single point, with a search for lower states, in our DFT code, 2 runs (60 atoms): 357 to 562 s each on 8 vCPUs (AMD EPYC, Intel Xeon).", "DD-RSH-CAM relaxation, with a search for lower states, in our DFT code, 8 runs (60 atoms): 348 to 7,014 s each on 8 vCPUs (AMD EPYC, Intel Xeon).", "DD-RSH-CAM band edges of the host in our DFT code (10 atoms): 46 s on 16 vCPUs (AMD EPYC).", "DD-RSH-CAM relaxation of the host's own cell in our DFT code (10 atoms): 126 s on 8 vCPUs (AMD EPYC).", "DD-RSH-CAM band edges of the host in our DFT code (10 atoms): 94 s on 8 vCPUs (AMD EPYC)."]}